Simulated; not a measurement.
{"material": "MgIr₂ on InGaAs₂(110)", "family": "metallic compounds on III–V and II–VI semiconductors", "design": {"semiconductor": "InGaAs2", "face": "(110)", "contact": "MgIr2"}, "name": "MgIr₂ on InGaAs₂(110)", "semiconductor": "InGaAs2", "semiconductor_face": "(110)", "contact": "MgIr2", "contact_structure": "relaxed from COD 7222586", "contact_space_group": "P6_3/mmc", "spin": "none, so any magnetic order is left out", "terminating_element": null, "segregated_element": null, "method": "Periodic cells of alternating semiconductor and contact, each with two interfaces and its own orientation of the contact, which takes the strain. The learned potential PET-MAD chose each cell's endings and arrangement. Our DFT code then relaxed all but the semiconductor's middle in r²SCAN (PAW, 480 eV). A barrier joins r²SCAN's Fermi level to the bulk's HSE06 band edges through the electrostatic potential in that middle, with spin–orbit coupling in the valence edge. It and the interface energy are means of the cell's two interfaces. The interface energy is against the bulk semiconductor and the strained contact, whose strain energy is the learned potential's, at the chemical potentials given, which are in the middle of any range that is left free, and against the pure element for any added atoms. That with no reservoir has each cell at the potentials that favour it least, of those that the two crystals allow with the difference between the two mixed elements held as given. A relaxation has settled once its forces are under 0.12 eV/Å and the next step promises under 0.03 eV, or once they are under 0.35 eV/Å and two steps have gained under 0.03 eV.", "check_against_measurements": {"summary": "This method failed its comparison with measurements on such contacts. Against 47 published barriers of cleanly laid contacts on III–V crystals, nearly all pure metals and two on an antimony-covered face, it was 0.30 eV off (root mean square), and 0.19 eV too low on average. The difference between two contacts on one crystal was 0.22 eV off, which is worse than the 0.17 eV of predicting none, though the difference between two semiconductors under one metal did beat that. These compounds, the ordered alloys and interface energies are unchecked. So these values are this method's, and aren't known to be a real contact's.", "properties": {}}, "notes": ["with one cell, the barrier is that of the arrangement found, and another search could give a different one", "arsenic's chemical potential is against its layers as r²SCAN relaxed them, which lie much further apart than in grey arsenic", "every interface is clean and at 0 K; the search lets the outer 3 to 4 Å of each crystal mix, which for a reactive metal can take up most or all of the contact, as that may be only 11 Å thick", "the search is short and can miss the lowest arrangement, and the barriers have no image lowering or band bending", "the k-mesh is shifted to leave out the zone's centre, so states at a band's very edge aren't sampled; a negative barrier means that the Fermi level lies in the band, and its size is rough", "VASP supplied the band edges' small steps from the k-mesh to the true extrema, and the spin–orbit shift", "the two mixed elements' chemical potentials differ as the energies of formation of InAs and GaAs do, or as nearly as the contact allows", "InGaAs₂ is an ordered crystal, which stands for the alloy with equal parts"], "caution": "Some of these results are doubtful; see the notes after them.", "electron_barrier_eV": -0.03, "hole_barrier_eV": 0.55, "hse06_band_gap_eV": 0.52, "interface_energy_J_per_m2": 0.55, "interface_energy_with_no_reservoir_J_per_m2": 0.7, "values_are": "means over the cells", "cells_without_a_result": 0, "barrier_standard_error_eV": 0.14, "barrier_standard_error_is": "from the 0.14 eV by which such a contact's cells usually scatter", "chemical_potentials_against_the_elements_eV": {"In": -0.36, "Ga": -0.49, "As": -0.36, "Mg": -0.48, "Ir": -0.24}, "cells": [{"contact_face": "(10-11)", "contact_strains_percent": [4.5, -4.1], "area_angstrom2": 98.4, "formula": "As52Ga24In28Ir56Mg32", "electron_barrier_eV": -0.03, "hole_barrier_eV": 0.55, "interface_energy_J_per_m2": 0.55, "rough_electron_barriers_at_the_semiconductors_upper_and_lower_faces_from_the_field_in_its_middle_eV": [-0.13, 0.07], "k_mesh": [4, 4, 1], "largest_force_eV_per_angstrom": 0.077, "relaxation_settled": true, "thickest_mixed_layer_angstrom": 1.0, "contact_atoms": 88, "contact_atoms_over_3.6_angstrom_from_the_semiconductors": 58, "structure_from_the_learned_potential": {"lattice_angstrom": [[8.308, 5.92, 0.0], [-8.308, 5.92, 0.0], [-3.088, -0.783, 41.387]], "species": ["Ir", "Ir", "Ir", "Ir", "Ir", "Ir", "Ir", "Ir", "Mg", "Mg", "Mg", "Mg", "Ir", "Ir", "Ir", "Mg", "Mg", "Ir", "Ir", "Ir", "Mg", "Mg", "As", "Ir", "In", "In", "As", "As", "As", "In", "In", "Ga", "As", "As", "Ga", "Ga", "As", "Ga", "As", "As", "As", "As", "As", "In", "In", "In", "In", "Ga", "Ga", "Ga", "Ga", "As", "As", "As", "As", "As", "In", "As", "In", "As", "In", "As", "In", "Ga", "As", "Ga", "As", "Ga", "As", "Ga", "As", "As", "In", "As", "In", "As", "In", "As", "In", "Ga", "As", "Ga", "As", "Ga", "As", "Ga", "As", "As", "In", "As", "In", "As", "In", "As", "In", "Ga", "As", "Ga", "As", "Ga", "As", "Ga", "As", "As", "As", "As", "As", "In", "In", "In", "In", "Ga", "Ga", "Ga", "As", "Ga", "As", "As", "As", "In", "Ir", "As", "As", "In", "In", "In", "As", "As", "Mg", "Mg", "Ir", "Ir", "Ir", "Mg", "Mg", "Ir", "Ir", "Ir", "Mg", "Mg", "Mg", "Mg", "Ir", "Ir", "Ir", "Ir", "Ir", "Ir", "Ir", "Ir", "Ir", "Ir", "Mg", "Mg", "Mg", "Mg", "Ir", "Ir", "Ir", "Ir", "Ir", "Ir", "Mg", "Mg", "Mg", "Mg", "Ir", "Ir", "Ir", "Ir", "Ir", "Ir", "Ir", "Ir", "Ir", "Ir", "Mg", "Mg", "Mg", "Mg", "Ir", "Ir", "Ir", "Ir", "Ir", "Ir", "Mg", "Mg", "Mg", "Mg", "Ir", "Ir"], "cartesian_positions_angstrom": [[0.773, 5.049, -18.013], [-3.351, 8.044, -17.986], [-0.875, 8.952, -17.82], [3.281, 6.038, -17.887], [5.686, 6.875, -17.466], [1.573, 9.983, -17.435], [3.697, 8.535, -17.446], [-0.607, 11.358, -17.219], [-3.723, 5.416, -17.022], [0.245, 2.424, -16.922], [1.174, 7.415, -16.642], [5.177, 4.344, -16.346], [-5.307, 7.966, -16.145], [-0.827, 4.839, -15.952], [-2.579, 3.029, -15.964], [-1.844, 7.352, -15.652], [2.139, 4.673, -15.672], [-7.111, 5.97, -15.409], [-0.1, 9.422, -15.214], [3.938, 6.833, -15.252], [2.965, 9.638, -15.095], [6.816, 6.443, -14.885], [-4.741, 6.38, -14.525], [-2.947, 5.0, -14.058], [1.237, 2.39, -13.828], [1.484, 7.432, -13.867], [4.05, 4.871, -13.615], [-0.476, 4.649, -13.526], [0.848, 10.617, -13.354], [-1.994, 9.256, -13.359], [-3.284, 2.484, -13.315], [-3.911, 5.792, -11.742], [-6.096, 7.318, -11.546], [-2.066, 7.46, -11.423], [-0.052, 6.003, -11.336], [0.147, 11.868, -11.306], [6.238, 7.16, -11.371], [4.127, 5.804, -11.284], [2.08, 7.239, -11.339], [-4.117, 4.61, -9.476], [-0.026, 4.517, -9.36], [0.005, 10.504, -9.275], [4.127, 4.499, -9.237], [2.062, 2.918, -9.42], [-2.111, 2.943, -9.36], [2.104, 8.966, -9.353], [-2.064, 8.913, -9.26], [-4.149, 5.905, -7.308], [0.02, 5.903, -7.276], [4.141, 5.94, -7.232], [0.012, 11.875, -7.222], [-6.221, 7.292, -7.294], [2.078, 7.31, -7.297], [6.226, 7.288, -7.266], [-2.058, 7.253, -7.254], [-4.154, 4.557, -5.193], [2.077, 8.88, -5.193], [0.0, 10.478, -5.193], [-2.077, 8.88, -5.193], [0.0, 4.557, -5.193], [-2.077, 2.96, -5.193], [4.154, 4.557, -5.193], [2.077, 2.96, -5.193], [-4.154, 5.92, -3.116], [2.077, 7.283, -3.116], [-8.308, 5.92, -3.116], [-2.077, 7.283, -3.116], [0.0, 5.92, -3.116], [6.231, 7.283, -3.116], [4.154, 5.92, -3.116], [-6.231, 7.283, -3.116], [-4.154, 4.557, -1.038], [2.077, 8.88, -1.038], [0.0, 10.478, -1.038], [-2.077, 8.88, -1.038], [0.0, 4.557, -1.038], [-2.077, 2.96, -1.038], [4.154, 4.557, -1.038], [2.077, 2.96, -1.038], [-4.154, 5.92, 1.038], [2.077, 7.283, 1.038], [-8.308, 5.92, 1.038], [-2.077, 7.283, 1.038], [0.0, 5.92, 1.038], [6.231, 7.283, 1.038], [4.154, 5.92, 1.038], [-6.231, 7.283, 1.038], [-4.154, 4.557, 3.116], [2.077, 8.88, 3.116], [0.0, 10.478, 3.116], [-2.077, 8.88, 3.116], [0.0, 4.557, 3.116], [-2.077, 2.96, 3.116], [4.154, 4.557, 3.116], [2.077, 2.96, 3.116], [-4.154, 5.92, 5.193], [2.077, 7.283, 5.193], [-8.308, 5.92, 5.193], [-2.077, 7.283, 5.193], [0.0, 5.92, 5.193], [6.231, 7.283, 5.193], [4.154, 5.92, 5.193], [-6.231, 7.283, 5.193], [4.151, 4.515, 7.168], [-4.18, 4.486, 7.249], [0.048, 10.419, 7.265], [-0.018, 4.658, 7.336], [-2.032, 2.988, 7.265], [-2.059, 8.882, 7.225], [2.028, 2.984, 7.29], [2.066, 8.732, 7.411], [-4.177, 6.19, 8.949], [4.448, 5.712, 9.25], [-0.078, 11.729, 9.326], [6.334, 7.307, 9.338], [-0.249, 5.989, 9.438], [-6.28, 7.268, 9.452], [-2.23, 7.497, 9.454], [2.462, 7.18, 9.66], [-3.098, 9.703, 10.997], [1.082, 6.169, 11.405], [-0.34, 10.431, 11.477], [3.432, 8.589, 11.452], [-6.005, 5.117, 11.622], [2.489, 2.425, 11.89], [6.047, 7.704, 11.928], [0.262, 4.006, 12.033], [-3.314, 6.37, 12.472], [-0.588, 7.908, 12.698], [3.437, 5.263, 12.983], [6.279, 5.15, 13.215], [2.244, 7.703, 13.348], [-3.479, 8.634, 13.478], [0.053, 1.009, 13.66], [-4.145, 3.982, 13.821], [-5.438, 6.5, 13.858], [-1.352, 3.616, 13.859], [0.615, 5.541, 13.936], [1.041, 10.113, 14.383], [5.093, 7.182, 14.606], [1.865, 3.176, 14.982], [-2.247, 6.126, 14.992], [-1.518, 9.083, 15.095], [2.57, 6.066, 15.471], [4.679, 4.625, 15.46], [0.496, 7.652, 15.501], [7.118, 5.589, 15.792], [2.922, 8.535, 15.92], [-7.006, 6.497, 16.071], [-4.932, 5.237, 16.107], [-0.713, 2.33, 15.971], [-2.848, 3.528, 16.132], [-4.159, 7.933, 16.667], [-0.015, 4.97, 16.734], [0.697, 9.868, 17.398], [4.845, 6.867, 17.49], [-1.305, 7.602, 17.255], [2.976, 4.519, 17.355], [1.237, 2.546, 17.73], [-2.926, 5.55, 17.731], [7.787, 6.539, 18.042], [3.736, 9.477, 18.15], [-2.445, 10.018, 18.11], [1.703, 7.065, 18.149], [-5.818, 6.032, 18.787], [-1.664, 3.082, 18.773], [3.187, 2.838, 19.403], [-0.877, 5.91, 19.279], [-2.984, 7.497, 19.426], [1.174, 4.526, 19.415], [3.644, 5.386, 19.731], [-0.524, 8.415, 19.677], [6.104, 6.304, 19.983], [1.948, 9.28, 19.982], [-0.072, 10.97, 19.985], [4.018, 7.919, 20.084], [0.631, 1.838, 20.59], [-3.501, 4.786, 20.607], [-2.737, 9.702, 21.3], [1.434, 6.734, 21.264], [-4.708, 7.239, 21.313], [-0.648, 4.367, 21.226], [-2.241, 2.333, 21.657], [-6.42, 5.316, 21.653], [4.404, 6.206, 22.133], [0.152, 9.275, 22.042], [2.409, 3.896, 21.998], [-1.723, 6.93, 21.902], [7.348, 5.871, 22.741], [3.238, 8.779, 22.674], [-0.156, 2.704, 23.2], [-4.381, 5.544, 23.303]]}, "structure_relaxed_in_r2scan": {"lattice_angstrom": [[8.308, 5.92, 0.0], [-8.308, 5.92, 0.0], [-2.861, -0.764, 41.297]], "species": ["Ir", "Ir", "Ir", "Ir", "Ir", "Ir", "Ir", "Ir", "Mg", "Mg", "Mg", "Mg", "Ir", "Ir", "Ir", "Mg", "Mg", "Ir", "Ir", "Ir", "Mg", "Mg", "As", "Ir", "In", "In", "As", "As", "As", "In", "In", "Ga", "As", "As", "Ga", "Ga", "As", "Ga", "As", "As", "As", "As", "As", "In", "In", "In", "In", "Ga", "Ga", "Ga", "Ga", "As", "As", "As", "As", "As", "In", "As", "In", "As", "In", "As", "In", "Ga", "As", "Ga", "As", "Ga", "As", "Ga", "As", "As", "In", "As", "In", "As", "In", "As", "In", "Ga", "As", "Ga", "As", "Ga", "As", "Ga", "As", "As", "In", "As", "In", "As", "In", "As", "In", "Ga", "As", "Ga", "As", "Ga", "As", "Ga", "As", "As", "As", "As", "As", "In", "In", "In", "In", "Ga", "Ga", "Ga", "As", "Ga", "As", "As", "As", "In", "Ir", "As", "As", "In", "In", "In", "As", "As", "Mg", "Mg", "Ir", "Ir", "Ir", "Mg", "Mg", "Ir", "Ir", "Ir", "Mg", "Mg", "Mg", "Mg", "Ir", "Ir", "Ir", "Ir", "Ir", "Ir", "Ir", "Ir", "Ir", "Ir", "Mg", "Mg", "Mg", "Mg", "Ir", "Ir", "Ir", "Ir", "Ir", "Ir", "Mg", "Mg", "Mg", "Mg", "Ir", "Ir", "Ir", "Ir", "Ir", "Ir", "Ir", "Ir", "Ir", "Ir", "Mg", "Mg", "Mg", "Mg", "Ir", "Ir", "Ir", "Ir", "Ir", "Ir", "Mg", "Mg", "Mg", "Mg", "Ir", "Ir"], "cartesian_positions_angstrom": [[0.722, 5.044, -18.016], [-3.416, 8.012, -17.942], [-0.909, 8.93, -17.785], [3.243, 6.027, -17.849], [5.655, 6.902, -17.449], [1.52, 9.96, -17.402], [3.724, 8.552, -17.405], [-0.578, 11.388, -17.219], [-3.738, 5.404, -17.022], [0.203, 2.43, -16.912], [1.144, 7.402, -16.61], [5.164, 4.359, -16.365], [-5.407, 7.97, -16.149], [-0.806, 4.88, -15.923], [-2.547, 3.037, -15.87], [-1.885, 7.36, -15.628], [2.092, 4.685, -15.653], [-7.083, 5.93, -15.36], [-0.115, 9.44, -15.199], [3.898, 6.901, -15.265], [2.983, 9.641, -15.062], [6.822, 6.496, -14.894], [-4.733, 6.408, -14.546], [-2.938, 5.032, -14.088], [1.227, 2.379, -13.795], [1.436, 7.442, -13.836], [4.038, 4.924, -13.661], [-0.496, 4.603, -13.475], [0.934, 10.522, -13.294], [-1.978, 9.298, -13.336], [-3.306, 2.525, -13.27], [-3.935, 5.839, -11.768], [-6.116, 7.302, -11.501], [-2.049, 7.467, -11.42], [-0.043, 5.979, -11.342], [0.154, 11.816, -11.312], [6.254, 7.14, -11.39], [4.135, 5.796, -11.317], [2.079, 7.219, -11.306], [-4.116, 4.628, -9.488], [-0.041, 4.518, -9.342], [-0.001, 10.491, -9.252], [4.13, 4.506, -9.244], [2.055, 2.934, -9.401], [-2.12, 2.936, -9.38], [2.111, 8.969, -9.356], [-2.075, 8.895, -9.25], [-4.154, 5.9, -7.316], [0.019, 5.908, -7.28], [4.143, 5.941, -7.241], [0.01, 11.877, -7.226], [-6.222, 7.293, -7.284], [2.082, 7.311, -7.295], [6.223, 7.29, -7.271], [-2.068, 7.248, -7.238], [-4.154, 4.557, -5.193], [2.077, 8.88, -5.193], [0.0, 10.478, -5.193], [-2.077, 8.88, -5.193], [0.0, 4.557, -5.193], [-2.077, 2.96, -5.193], [4.154, 4.557, -5.193], [2.077, 2.96, -5.193], [-4.154, 5.92, -3.116], [2.077, 7.283, -3.116], [-8.308, 5.92, -3.116], [-2.077, 7.283, -3.116], [0.0, 5.92, -3.116], [6.231, 7.283, -3.116], [4.154, 5.92, -3.116], [-6.231, 7.283, -3.116], [-4.154, 4.557, -1.038], [2.077, 8.88, -1.038], [0.0, 10.478, -1.038], [-2.077, 8.88, -1.038], [0.0, 4.557, -1.038], [-2.077, 2.96, -1.038], [4.154, 4.557, -1.038], [2.077, 2.96, -1.038], [-4.154, 5.92, 1.038], [2.077, 7.283, 1.038], [-8.308, 5.92, 1.038], [-2.077, 7.283, 1.038], [0.0, 5.92, 1.038], [6.231, 7.283, 1.038], [4.154, 5.92, 1.038], [-6.231, 7.283, 1.038], [-4.154, 4.557, 3.116], [2.077, 8.88, 3.116], [0.0, 10.478, 3.116], [-2.077, 8.88, 3.116], [0.0, 4.557, 3.116], [-2.077, 2.96, 3.116], [4.154, 4.557, 3.116], [2.077, 2.96, 3.116], [-4.154, 5.92, 5.193], [2.077, 7.283, 5.193], [-8.308, 5.92, 5.193], [-2.077, 7.283, 5.193], [0.0, 5.92, 5.193], [6.231, 7.283, 5.193], [4.154, 5.92, 5.193], [-6.231, 7.283, 5.193], [4.137, 4.519, 7.146], [-4.194, 4.523, 7.312], [0.069, 10.421, 7.231], [-0.035, 4.666, 7.319], [-2.069, 3.003, 7.268], [-2.058, 8.924, 7.176], [2.015, 3.0, 7.28], [2.089, 8.726, 7.424], [-4.194, 6.092, 9.236], [4.426, 5.674, 9.269], [-0.055, 11.738, 9.301], [6.319, 7.27, 9.305], [-0.334, 5.992, 9.431], [-6.312, 7.31, 9.393], [-2.244, 7.553, 9.364], [2.426, 7.126, 9.674], [-3.111, 9.616, 10.96], [1.028, 6.089, 11.373], [-0.314, 10.386, 11.42], [3.408, 8.521, 11.431], [-5.976, 5.107, 11.592], [2.426, 2.377, 11.859], [6.036, 7.618, 11.9], [0.194, 3.89, 11.96], [-3.39, 6.297, 12.324], [-0.632, 7.846, 12.676], [3.422, 5.162, 12.915], [6.294, 5.034, 13.152], [2.184, 7.562, 13.256], [-3.579, 8.534, 13.42], [0.012, 0.926, 13.637], [-4.132, 3.913, 13.72], [-5.438, 6.449, 13.899], [-1.34, 3.464, 13.858], [0.542, 5.422, 13.855], [0.99, 9.991, 14.35], [5.051, 7.078, 14.55], [1.824, 3.089, 14.938], [-2.262, 6.026, 14.884], [-1.63, 8.925, 15.088], [2.507, 5.952, 15.409], [4.642, 4.524, 15.344], [0.478, 7.519, 15.429], [7.059, 5.477, 15.738], [2.903, 8.448, 15.818], [-7.033, 6.43, 15.985], [-4.988, 5.104, 16.03], [-0.797, 2.169, 15.984], [-2.857, 3.482, 16.006], [-4.156, 7.833, 16.638], [-0.034, 4.86, 16.699], [0.718, 9.788, 17.361], [4.871, 6.806, 17.43], [-1.271, 7.514, 17.193], [3.007, 4.446, 17.288], [1.231, 2.47, 17.683], [-2.922, 5.468, 17.663], [7.828, 6.427, 17.993], [3.754, 9.386, 18.061], [-2.433, 9.935, 18.056], [1.724, 6.988, 18.096], [-5.768, 5.978, 18.709], [-1.621, 3.021, 18.695], [3.232, 2.794, 19.347], [-0.856, 5.842, 19.212], [-2.93, 7.436, 19.356], [1.232, 4.468, 19.324], [3.716, 5.338, 19.67], [-0.459, 8.365, 19.606], [6.191, 6.269, 19.917], [2.04, 9.253, 19.924], [0.012, 10.9, 19.96], [4.132, 7.877, 20.009], [0.726, 1.791, 20.531], [-3.398, 4.758, 20.524], [-2.629, 9.675, 21.21], [1.551, 6.733, 21.183], [-4.607, 7.231, 21.264], [-0.494, 4.344, 21.174], [-2.1, 2.322, 21.561], [-6.281, 5.29, 21.59], [4.533, 6.184, 22.064], [0.246, 9.25, 21.985], [2.536, 3.897, 21.915], [-1.605, 6.899, 21.825], [7.482, 5.876, 22.655], [3.414, 8.79, 22.563], [0.032, 2.726, 23.137], [-4.19, 5.564, 23.237]]}}], "notes_on_the_results": {"notes": ["at electron barriers under 0.17 eV the Fermi level is inside r²SCAN's own conduction band, whose electrons may hold the barrier up", "the search could add or remove atoms at the chemical potentials given, as if from a reservoir, and the interface energy includes what that gained; had the two crystals been their only source, with pure elements left over or the alloy's proportions shifted, the same cells would give 0.70 J/m², or less if those elements reacted in turn", "the calculated gap is 0.2 to 0.4 eV narrower than the measured one"]}, "run_times": ["structure search with the learned potential PET-MAD (192 atoms): 1,256 s on 16 vCPUs (AMD EPYC).", "r²SCAN relaxation in our DFT code (192 atoms): 361 s on 60 vCPUs (AMD EPYC).", "r²SCAN single point in our DFT code (192 atoms): 706 s on 60 vCPUs (AMD EPYC)."]}